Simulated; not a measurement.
{"formula": "InAlSe3", "space_group": "Cmc2_1", "property": "phonon spectrum", "method": {"name": "harmonic phonons by finite displacements in r²SCAN+rVV10", "program": "The DFT code for the forces and phonopy 4.13 for the dynamical matrices, with our own scripts for the force constants, their interpolation and the sums", "known_error": "In our tests of r²SCAN on insulators without moments, the highest optical frequency at Γ, without any longitudinal shift, was typically 1.3% from the measured one (91 crystals) and the entropy at 298 K 1.2% (62), with nine in ten within about 6 and 4%, but one soft polar mode was 30% too low. Those tests had phonopy's usual interpolation, and not this one, which hasn't been tested against measurement. It's least sure for the softest sound waves, which it can make too stiff or too soft, and so for the displacements, above all in layers, chains or molecules."}, "notes": ["The force constants are from frozen waves at 6 distinct wavevectors, on a superlattice that is at least 7 Å across.", "The LO–TO splitting is from Born charges and ε∞ found by perturbation theory with r²SCAN.", "The optical frequencies at Γ are without the shift of the longitudinal modes.", "The sums over the modes are given whether or not the crystal survives to each temperature, and leave out anharmonicity and thermal expansion.", "An instability between the calculated wavevectors could be missed, as could a weak one to a uniform strain.", "The Debye temperature is that of a Debye spectrum with the same mean frequency, and can lie far from the usual one, which rests on the sound waves.", "Wavevectors q are in the reciprocal axes of the conventional cell. After ≡ comes the shortest equivalent one.", "The remaining notes are on the crystal's structure and ground state.", "The gap in r²SCAN+rVV10 is typically 20 to 30% too narrow, by our tests."], "caution": "Some of these results are doubtful; see the notes after them.", "values": {"has_imaginary_modes": false, "highest_frequency_cm-1": 420, "optical_frequencies_at_gamma_cm-1": [34, 46, 64, 81, 82, 87, 88, 90, 107, 110, 116, 120, 139, 155, 173, 176, 177, 186, 186, 210, 212, 312, 312, 340, 351, 388, 399], "highest_longitudinal_frequency_at_gamma_cm-1": 420, "frequencies_at_zone_boundary_cm-1": {"q = (1, 0, 0) ≡ (0, 1, 0)": [9, 21, 28, 31, 44, 66, 77, 84, 85, 87, 93, 107, 111, 117, 120, 142, 155, 176, 176, 177, 185, 187, 213, 214, 311, 312, 351, 353, 389, 397], "q = (0, 0, 1/2)": [44, 44, 45, 45, 61, 61, 78, 78, 93, 93, 116, 116, 117, 117, 137, 137, 148, 148, 175, 175, 194, 194, 212, 212, 309, 309, 341, 341, 412, 412], "q = (1, 0, 1/2) ≡ (0, 1, 1/2)": [46, 46, 53, 53, 57, 57, 78, 78, 93, 93, 116, 116, 116, 116, 137, 137, 147, 147, 175, 175, 193, 193, 213, 213, 309, 309, 342, 342, 409, 409], "q = (1/2, 1/2, 1/2)": [47, 47, 67, 67, 79, 79, 90, 90, 110, 110, 117, 117, 124, 124, 148, 148, 161, 161, 185, 185, 194, 194, 221, 221, 305, 305, 359, 359, 392, 392], "q = (1/2, 1/2, 0)": [47, 49, 69, 71, 76, 78, 109, 111, 112, 114, 118, 119, 130, 130, 146, 147, 161, 161, 188, 189, 192, 192, 209, 210, 309, 310, 345, 350, 381, 382]}, "dispersion_cm-1": {"(ζ, 0, 0)": {"ζ = 0": [0, 0, 0, 34, 46, 64, 81, 82, 87, 89, 90, 110, 112, 116, 120, 139, 155, 173, 177, 186, 186, 198, 210, 212, 311, 340, 345, 351, 388, 399], "ζ = 1/2*": [47, 49, 70, 71, 76, 78, 110, 110, 112, 114, 118, 119, 130, 130, 146, 147, 161, 161, 188, 189, 192, 193, 209, 210, 309, 310, 345, 350, 381, 382], "ζ = 1": [9, 21, 28, 31, 44, 66, 77, 84, 85, 87, 93, 107, 111, 117, 120, 142, 155, 176, 176, 177, 185, 187, 213, 214, 311, 312, 351, 353, 389, 397]}, "(0, ζ, 0)": {"ζ = 0": [0, 0, 0, 34, 46, 64, 81, 82, 88, 89, 90, 107, 110, 116, 121, 144, 155, 175, 176, 177, 186, 187, 212, 215, 311, 311, 351, 353, 388, 399], "ζ = 1/2*": [6, 13, 21, 32, 45, 66, 79, 83, 87, 88, 92, 107, 110, 117, 120, 143, 155, 175, 176, 177, 186, 187, 212, 215, 311, 312, 351, 353, 389, 398], "ζ = 1": [9, 21, 28, 31, 44, 66, 77, 84, 85, 87, 93, 107, 111, 117, 120, 142, 155, 176, 176, 177, 185, 187, 213, 214, 311, 312, 351, 353, 389, 397]}, "(0, 0, ζ)": {"ζ = 0": [0, 0, 0, 34, 46, 64, 81, 82, 87, 88, 95, 107, 110, 120, 121, 139, 171, 173, 176, 177, 186, 192, 210, 217, 311, 311, 340, 351, 399, 420], "ζ = 1/4*": [21, 27, 43, 52, 59, 65, 76, 79, 84, 87, 98, 112, 113, 124, 127, 138, 163, 164, 175, 176, 186, 195, 211, 216, 310, 310, 340, 347, 404, 417], "ζ = 1/2": [44, 44, 45, 45, 61, 61, 78, 78, 93, 93, 116, 116, 117, 117, 137, 137, 148, 148, 175, 175, 194, 194, 212, 212, 309, 309, 341, 341, 412, 412]}}, "density_of_states": {"bin_width_cm-1": 25, "percent_of_modes": [1, 7, 11, 11, 13, 11, 6, 13, 7, 0, 0, 0, 5, 7, 1, 5, 2]}, "mean_frequency_cm-1": 169, "mean_frequency_by_element_cm-1": {"In": 112, "Al": 305, "Se": 143}, "debye_temperature_of_the_mean_frequency_K": 325, "widest_gap_cm-1": 84, "branch_groups": [{"branches": 22, "range_cm-1": [0, 199], "kinetic_energy_percent": {"Se": 69, "In": 26}}, {"branches": 2, "range_cm-1": [205, 221], "kinetic_energy_percent": {"Se": 85, "In": 14}}, {"branches": 4, "range_cm-1": [305, 359], "kinetic_energy_percent": {"Al": 79, "Se": 20}}, {"branches": 2, "range_cm-1": [381, 420], "kinetic_energy_percent": {"Al": 84, "Se": 15}}], "zero_point_energy_meV_per_atom": 31.5, "vibrational_free_energy_meV_per_atom": {"50 K": 31, "100 K": 26, "200 K": 4, "298 K": -28, "600 K": -169, "1000 K": -415}, "vibrational_entropy_J_per_K_mol_atoms": {"50 K": 5.1, "100 K": 13.7, "200 K": 26.8, "298 K": 35.8, "600 K": 52.6, "1000 K": 65.2}, "isochoric_heat_capacity_J_per_K_mol_atoms": {"50 K": 8.7, "100 K": 16.0, "200 K": 21.5, "298 K": 23.2, "600 K": 24.5, "1000 K": 24.8}, "isochoric_specific_heat_at_298_K_J_per_g_K": 0.307, "mean_on_site_force_constant_N_per_m": {"In": 109, "Al": 166, "Se": 119}, "rms_displacement_along_one_axis_at_298_K_Å": {"In": 0.119, "Al": 0.112, "Se": 0.11}, "rms_displacement_along_one_axis_at_0_K_Å": {"In": 0.043, "Al": 0.054, "Se": 0.045}, "rms_displacement_by_axis_at_298_K_Å": {"In": {"a": 0.105, "b": 0.137, "c": 0.111}, "Al": {"a": 0.101, "b": 0.13, "c": 0.102}, "Se": {"a": 0.105, "b": 0.117, "c": 0.107}}}, "structure": {"cell": {"a": 3.927, "b": 20.327, "c": 6.438}, "sites": [["In", "4a", 0, 0.1652, 0], ["Al", "4a", 0, 0.3828, 0.0633], ["Se", "4a", 0, 0.0638, 0.7053], ["Se", "4a", 0, 0.2784, 0.2465], ["Se", "4a", 0, 0.3973, 0.6995]], "relaxed_in": "r²SCAN+rVV10", "starting_structure": "a calculated one from the Alexandria database"}, "ground_state": {"method": "r²SCAN+rVV10", "program": "dft", "energy_above_hull_meV_per_atom": 8, "magnetic_order": "none"}, "notes_on_the_results": {"notes": ["For the interpolation, each force constant, apart from the dipoles' part, which is summed by Ewald's method, is shared among its pair's periodic images, with weights that fall as the seventh power of their distance, and the shares are then adjusted to meet Born and Huang's conditions of rotational invariance and zero stress. That leaves the modes at the superlattice's own wavevectors as they were calculated.", "The zone's boundary is listed only where a wave doubles the cell. The softest mode there has 62% of its kinetic energy on Se and 31% on In, and moves the atoms mostly along c.", "The displacements are rough, since they rest on long waves that slide layers, chains or molecules past one another.", "The dispersion's lines are in the reciprocal axes of the conventional cell, and run from Γ up to the wave that doubles the primitive cell. A point with * is interpolated, which is least sure for the lowest branches, and can make a real mode imaginary, or an imaginary one real. At ζ = 0 the longitudinal modes have their shift for that direction. On a superlattice under 10 Å across, a low mode with * can be off by half or more, as one was in our test of HfVGe.", "The remaining notes are on the crystal's structure and ground state.", "The crystal lies 8 meV per atom above another structure of this formula, one from the Materials Project in space group P6_1."]}, "run_times": {"this_property": ["r²SCAN+rVV10 single point, 81 runs: from 10 s (10 atoms, 128 k-points) to 40 s (20 atoms, 64 k-points) on 16 vCPUs, summing to 33 min.", "r²SCAN DFPT permittivity and Born charges with their ground state (10 atoms, 60 k-points, further k-points of its own for the field's response): 41 s on 16 vCPUs (AMD EPYC).", "phonopy, phonon spectrum and thermal properties from given force constants (10 atoms): 3 s on 4 vCPUs (AMD EPYC).", "phonopy, phonon spectrum and thermal properties from given force constants (10 atoms): 9 s on 1 vCPU (Intel Xeon).", "phonopy, phonon density of states from given force constants (10 atoms): 3 s on 1 vCPU (Intel Xeon).", "phonopy, phonon dispersion from given force constants (10 atoms): 1 s on 1 vCPU (Intel Xeon).", "Together these used 8.9 vCPU-hours."]}}